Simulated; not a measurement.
{"material": "amorphous Hf₀.₈Ca₀.₂O₁.₈ on GaN", "family": "amorphous insulators on GaN and silicon carbide", "design": {"channel": "GaN", "host": "Hf", "guest": "Ca", "share": 0.2, "nitrogen": 0}, "what": "one periodic stack of amorphous Hf₀.₈Ca₀.₂O₁.₈ and GaN(0001), with two interfaces", "formula": "Ca8Ga120Hf32H18N120O81", "method": "Quenched from the melt with the learned potential PET-MAD, and partly relaxed in r²SCAN with the channel's inner planes held. The barriers use this stack's line-up, HSE06 edges for the channel, and dielectric-dependent PBE0 edges for the vibrating glass. The channel is two mirrored halves, whose backs are capped with hydrogen and face each other across a gap.", "check_against_measurements": {"summary": "Barriers for holes were compared with 18 photoemission values from three groups, mostly of simple oxides on GaN. A change of insulator within one group's values was 0.63 eV off, against 1.03 eV for predicting no change, but among the metal oxides alone it was hardly better than predicting no change. Barriers for electrons failed the same check (1.6 eV off, no better than no change), and oxynitrides, the interface's own dipole and the other properties are unchecked.", "properties": {"barrier for holes": {"bar": "missed, with an error in a change of 0.63 eV, where 0.5 was allowed and predicting no change gives 1.03", "least_change_taken_as_resolved": "0.65 eV"}}, "failed": {"barrier for electrons": "an error in a change of 1.63 eV, against a bar of 0.50 and 1.60 for predicting no change"}}, "caveats": ["The hybrid's gaps of these glasses can miss those of real films by about 2 eV either way. Silica's is 9.9 eV against a measured 8.9 (Afanas'ev and Stesmans, 2000), and MgO's barriers on GaN are 2.3 eV for holes and 0.1 for electrons, against a measured 1.2 and 2.8 (Supardan and colleagues, 2019)."], "caution": "Some of these results are doubtful; see the notes after them.", "against_photoemission": "This very pair wasn't compared. In the check's HfO₂ on GaN, the barrier for holes is 0.31 eV above the median of 2 series of measurements (whose values span 1.3 eV). This design may miss by another amount.", "quench_ps": 13.8, "barriers_ev": {"electrons": 1.627, "holes": 1.455}, "r2scan_gap_at_one_k_point_ev": 2.097, "largest_force_left_ev_angstrom": 0.1, "structure_from_learned_potential": {"lattice_angstrom": [[9.567, 5.524, 0.0], [-9.567, 5.524, 0.0], [0.0, 0.0, 45.752]], "sites_fractional": [["Ga", 0.9934, 0.501, 0.6141], ["Ga", 0.1693, 0.8332, 0.6119], ["Ga", 0.0009, 0.0092, 0.6115], ["Ga", 0.161, 0.3422, 0.612], ["Ga", 0.3337, 0.6656, 0.6129], ["Ga", 0.3322, 0.1668, 0.614], ["Ga", 0.4956, 0.4965, 0.6127], ["Ga", 0.6641, 0.831, 0.6138], ["Ga", 0.5003, 0.9999, 0.6149], ["Ga", 0.6628, 0.3312, 0.616], ["Ga", 0.8343, 0.6721, 0.6139], ["Ga", 0.8314, 0.1691, 0.6144], ["N", 0.1644, 0.6642, 0.5996], ["N", 0.3346, 0.0016, 0.5997], ["N", 0.17, 0.1757, 0.5995], ["N", 0.3322, 0.5013, 0.5981], ["N", 0.4996, 0.8354, 0.5993], ["N", 0.4986, 0.331, 0.5997], ["N", 0.6653, 0.6653, 0.5995], ["N", 0.8297, 0.0012, 0.5998], ["N", 0.6643, 0.1669, 0.6004], ["N", 0.8262, 0.5008, 0.6002], ["N", 0.0025, 0.8382, 0.5994], ["N", 0.9922, 0.3345, 0.5982], ["Ga", 0.1663, 0.6656, 0.5567], ["Ga", 0.3343, 0.0007, 0.5567], ["Ga", 0.1682, 0.1685, 0.5566], ["Ga", 0.3334, 0.5003, 0.5561], ["Ga", 0.5002, 0.8341, 0.5568], ["Ga", 0.5005, 0.333, 0.557], ["Ga", 0.6667, 0.6665, 0.5568], ["Ga", 0.8323, 0.0004, 0.5568], ["Ga", 0.6664, 0.167, 0.5573], ["Ga", 0.8319, 0.4997, 0.5573], ["Ga", 0.0001, 0.8336, 0.5565], ["Ga", 0.9985, 0.3333, 0.5563], ["N", 0.0, 0.5, 0.5425], ["N", 0.1667, 0.8333, 0.5425], ["N", 0.0, 0.0, 0.5425], ["N", 0.1667, 0.3333, 0.5425], ["N", 0.3333, 0.6667, 0.5425], ["N", 0.3333, 0.1667, 0.5425], ["N", 0.5, 0.5, 0.5425], ["N", 0.6667, 0.8333, 0.5425], ["N", 0.5, 0.0, 0.5425], ["N", 0.6667, 0.3333, 0.5425], ["N", 0.8333, 0.6667, 0.5425], ["N", 0.8333, 0.1667, 0.5425], ["Ga", 0.0, 0.5, 0.4997], ["Ga", 0.1667, 0.8333, 0.4997], ["Ga", 0.0, 0.0, 0.4997], ["Ga", 0.1667, 0.3333, 0.4997], ["Ga", 0.3333, 0.6667, 0.4997], ["Ga", 0.3333, 0.1667, 0.4997], ["Ga", 0.5, 0.5, 0.4997], ["Ga", 0.6667, 0.8333, 0.4997], ["Ga", 0.5, 0.0, 0.4997], ["Ga", 0.6667, 0.3333, 0.4997], ["Ga", 0.8333, 0.6667, 0.4997], ["Ga", 0.8333, 0.1667, 0.4997], ["N", 0.1667, 0.6667, 0.4857], ["N", 0.3333, 1.0, 0.4857], ["N", 0.1667, 0.1667, 0.4857], ["N", 0.3333, 0.5, 0.4857], ["N", 0.5, 0.8333, 0.4857], ["N", 0.5, 0.3333, 0.4857], ["N", 0.6667, 0.6667, 0.4857], ["N", 0.8333, 1.0, 0.4857], ["N", 0.6667, 0.1667, 0.4857], ["N", 0.8333, 0.5, 0.4857], ["N", 0.0, 0.8333, 0.4857], ["N", 1.0, 0.3333, 0.4857], ["Ga", 0.1667, 0.6667, 0.443], ["Ga", 0.3333, 1.0, 0.443], ["Ga", 0.1667, 0.1667, 0.443], ["Ga", 0.3333, 0.5, 0.443], ["Ga", 0.5, 0.8333, 0.443], ["Ga", 0.5, 0.3333, 0.443], ["Ga", 0.6667, 0.6667, 0.443], ["Ga", 0.8333, 1.0, 0.443], ["Ga", 0.6667, 0.1667, 0.443], ["Ga", 0.8333, 0.5, 0.443], ["Ga", 0.0, 0.8333, 0.443], ["Ga", 1.0, 0.3333, 0.443], ["N", 0.0, 0.5, 0.429], ["N", 0.1667, 0.8333, 0.429], ["N", 0.0, 0.0, 0.429], ["N", 0.1667, 0.3333, 0.429], ["N", 0.3333, 0.6667, 0.429], ["N", 0.3333, 0.1667, 0.429], ["N", 0.5, 0.5, 0.429], ["N", 0.6667, 0.8333, 0.429], ["N", 0.5, 0.0, 0.429], ["N", 0.6667, 0.3333, 0.429], ["N", 0.8333, 0.6667, 0.429], ["N", 0.8333, 0.1667, 0.429], ["Ga", 0.0, 0.5, 0.3862], ["Ga", 0.1667, 0.8333, 0.3862], ["Ga", 0.0, 0.0, 0.3862], ["Ga", 0.1667, 0.3333, 0.3862], ["Ga", 0.3333, 0.6667, 0.3862], ["Ga", 0.3333, 0.1667, 0.3862], ["Ga", 0.5, 0.5, 0.3862], ["Ga", 0.6667, 0.8333, 0.3862], ["Ga", 0.5, 0.0, 0.3862], ["Ga", 0.6667, 0.3333, 0.3862], ["Ga", 0.8333, 0.6667, 0.3862], ["Ga", 0.8333, 0.1667, 0.3862], ["N", 0.1667, 0.6667, 0.3722], ["N", 0.3333, 1.0, 0.3722], ["N", 0.1667, 0.1667, 0.3722], ["N", 0.3333, 0.5, 0.3722], ["N", 0.5, 0.8333, 0.3722], ["N", 0.5, 0.3333, 0.3722], ["N", 0.6667, 0.6667, 0.3722], ["N", 0.8333, 1.0, 0.3722], ["N", 0.6667, 0.1667, 0.3722], ["N", 0.8333, 0.5, 0.3722], ["N", 0.0, 0.8333, 0.3722], ["N", 1.0, 0.3333, 0.3722], ["H", 0.3333, 1.0, 0.3499], ["H", 0.1667, 0.1667, 0.3499], ["H", 0.3333, 0.5, 0.3499], ["H", 0.5, 0.8333, 0.3499], ["H", 0.6667, 0.6667, 0.3499], ["H", 0.6667, 0.1667, 0.3499], ["H", 0.8333, 0.5, 0.3499], ["H", 0.0, 0.8333, 0.3499], ["H", 1.0, 0.3333, 0.3499], ["Ga", 0.0049, 0.5001, 0.0], ["Ga", 0.1668, 0.8309, 0.001], ["Ga", 0.9975, 0.0007, 0.0022], ["Ga", 0.1681, 0.3318, 0.0006], ["Ga", 0.3347, 0.6643, 0.0004], ["Ga", 0.3309, 0.1616, 0.9993], ["Ga", 0.4979, 0.4911, 0.9987], ["Ga", 0.6674, 0.8289, 0.9994], ["Ga", 0.504, 0.0016, 0.0006], ["Ga", 0.6673, 0.3296, 0.0003], ["Ga", 0.8332, 0.6671, 0.0014], ["Ga", 0.8322, 0.166, 0.0023], ["N", 0.1684, 0.666, 0.0145], ["N", 0.3349, 0.9983, 0.0139], ["N", 0.1678, 0.1661, 0.0145], ["N", 0.3347, 0.4973, 0.0139], ["N", 0.5017, 0.8325, 0.0133], ["N", 0.4992, 0.3256, 0.0138], ["N", 0.6623, 0.6592, 0.014], ["N", 0.8304, 0.998, 0.0148], ["N", 0.6674, 0.1662, 0.0153], ["N", 0.835, 0.4987, 0.0136], ["N", 0.0003, 0.834, 0.0145], ["N", 0.0017, 0.3327, 0.0143], ["Ga", 0.167, 0.6665, 0.0569], ["Ga", 0.3339, 0.0003, 0.0566], ["Ga", 0.1675, 0.1671, 0.057], ["Ga", 0.3341, 0.4997, 0.0565], ["Ga", 0.5005, 0.8334, 0.0563], ["Ga", 0.4999, 0.3323, 0.0564], ["Ga", 0.6655, 0.6654, 0.0565], ["Ga", 0.8325, 0.9993, 0.0572], ["Ga", 0.6665, 0.1668, 0.0574], ["Ga", 0.8336, 0.4996, 0.0565], ["Ga", 0.0002, 0.8333, 0.0571], ["Ga", 0.0007, 0.3337, 0.0569], ["N", 0.0, 0.5, 0.0708], ["N", 0.1667, 0.8333, 0.0708], ["N", 0.0, 0.0, 0.0708], ["N", 0.1667, 0.3333, 0.0708], ["N", 0.3333, 0.6667, 0.0708], ["N", 0.3333, 0.1667, 0.0708], ["N", 0.5, 0.5, 0.0708], ["N", 0.6667, 0.8333, 0.0708], ["N", 0.5, 0.0, 0.0708], ["N", 0.6667, 0.3333, 0.0708], ["N", 0.8333, 0.6667, 0.0708], ["N", 0.8333, 0.1667, 0.0708], ["Ga", 0.0, 0.5, 0.1135], ["Ga", 0.1667, 0.8333, 0.1135], ["Ga", 0.0, 0.0, 0.1135], ["Ga", 0.1667, 0.3333, 0.1135], ["Ga", 0.3333, 0.6667, 0.1135], ["Ga", 0.3333, 0.1667, 0.1135], ["Ga", 0.5, 0.5, 0.1135], ["Ga", 0.6667, 0.8333, 0.1135], ["Ga", 0.5, 0.0, 0.1135], ["Ga", 0.6667, 0.3333, 0.1135], ["Ga", 0.8333, 0.6667, 0.1135], ["Ga", 0.8333, 0.1667, 0.1135], ["N", 0.1667, 0.6667, 0.1275], ["N", 0.3333, 1.0, 0.1275], ["N", 0.1667, 0.1667, 0.1275], ["N", 0.3333, 0.5, 0.1275], ["N", 0.5, 0.8333, 0.1275], ["N", 0.5, 0.3333, 0.1275], ["N", 0.6667, 0.6667, 0.1275], ["N", 0.8333, 1.0, 0.1275], ["N", 0.6667, 0.1667, 0.1275], ["N", 0.8333, 0.5, 0.1275], ["N", 0.0, 0.8333, 0.1275], ["N", 1.0, 0.3333, 0.1275], ["Ga", 0.1667, 0.6667, 0.1703], ["Ga", 0.3333, 1.0, 0.1703], ["Ga", 0.1667, 0.1667, 0.1703], ["Ga", 0.3333, 0.5, 0.1703], ["Ga", 0.5, 0.8333, 0.1703], ["Ga", 0.5, 0.3333, 0.1703], ["Ga", 0.6667, 0.6667, 0.1703], ["Ga", 0.8333, 1.0, 0.1703], ["Ga", 0.6667, 0.1667, 0.1703], ["Ga", 0.8333, 0.5, 0.1703], ["Ga", 0.0, 0.8333, 0.1703], ["Ga", 1.0, 0.3333, 0.1703], ["N", 0.0, 0.5, 0.1843], ["N", 0.1667, 0.8333, 0.1843], ["N", 0.0, 0.0, 0.1843], ["N", 0.1667, 0.3333, 0.1843], ["N", 0.3333, 0.6667, 0.1843], ["N", 0.3333, 0.1667, 0.1843], ["N", 0.5, 0.5, 0.1843], ["N", 0.6667, 0.8333, 0.1843], ["N", 0.5, 0.0, 0.1843], ["N", 0.6667, 0.3333, 0.1843], ["N", 0.8333, 0.6667, 0.1843], ["N", 0.8333, 0.1667, 0.1843], ["Ga", 0.0, 0.5, 0.2271], ["Ga", 0.1667, 0.8333, 0.2271], ["Ga", 0.0, 0.0, 0.2271], ["Ga", 0.1667, 0.3333, 0.2271], ["Ga", 0.3333, 0.6667, 0.2271], ["Ga", 0.3333, 0.1667, 0.2271], ["Ga", 0.5, 0.5, 0.2271], ["Ga", 0.6667, 0.8333, 0.2271], ["Ga", 0.5, 0.0, 0.2271], ["Ga", 0.6667, 0.3333, 0.2271], ["Ga", 0.8333, 0.6667, 0.2271], ["Ga", 0.8333, 0.1667, 0.2271], ["N", 0.1667, 0.6667, 0.2411], ["N", 0.3333, 1.0, 0.2411], ["N", 0.1667, 0.1667, 0.2411], ["N", 0.3333, 0.5, 0.2411], ["N", 0.5, 0.8333, 0.2411], ["N", 0.5, 0.3333, 0.2411], ["N", 0.6667, 0.6667, 0.2411], ["N", 0.8333, 1.0, 0.2411], ["N", 0.6667, 0.1667, 0.2411], ["N", 0.8333, 0.5, 0.2411], ["N", 0.0, 0.8333, 0.2411], ["N", 1.0, 0.3333, 0.2411], ["H", 0.3333, 1.0, 0.2633], ["H", 0.1667, 0.1667, 0.2633], ["H", 0.3333, 0.5, 0.2633], ["H", 0.5, 0.8333, 0.2633], ["H", 0.6667, 0.6667, 0.2633], ["H", 0.6667, 0.1667, 0.2633], ["H", 0.8333, 0.5, 0.2633], ["H", 0.0, 0.8333, 0.2633], ["H", 1.0, 0.3333, 0.2633], ["O", 0.0242, 0.0277, 0.6515], ["O", 0.4772, 0.7899, 0.7019], ["O", 0.4507, 0.2213, 0.9035], ["O", 0.8776, 0.645, 0.7321], ["O", 0.6938, 0.3272, 0.9596], ["O", 0.6165, 0.4976, 0.8514], ["Ca", 0.6927, 0.9903, 0.6833], ["O", 0.8312, 0.1703, 0.9614], ["O", 0.7433, 0.7064, 0.8031], ["O", 0.9999, 0.0195, 0.9616], ["Ca", 0.3589, 0.8499, 0.9343], ["O", 0.6956, 0.5534, 0.9129], ["Hf", 0.9166, 0.1098, 0.824], ["O", 0.8077, 0.1082, 0.9083], ["O", 0.9477, 0.894, 0.7633], ["Hf", 0.7506, 0.7328, 0.7401], ["Hf", 0.3226, 0.806, 0.68], ["O", 0.4955, 0.999, 0.6564], ["Ca", 0.4767, 0.5882, 0.8686], ["Hf", 0.251, 0.1463, 0.8119], ["Hf", 0.8531, 0.5099, 0.9397], ["O", 0.6575, 0.1355, 0.7804], ["O", 0.1305, 0.2381, 0.808], ["O", 0.4883, 0.1319, 0.8374], ["O", 0.2152, 0.9199, 0.9012], ["O", 0.9623, 0.4909, 0.6535], ["O", 0.3543, 0.6767, 0.6529], ["O", 0.053, 0.2385, 0.7041], ["O", 0.7331, 0.4087, 0.8012], ["Hf", 0.0244, 0.0893, 0.731], ["O", 0.048, 0.5004, 0.8611], ["O", 0.1727, 0.8468, 0.9608], ["O", 0.6403, 0.3119, 0.6569], ["O", 0.0109, 0.6855, 0.796], ["O", 0.156, 0.5638, 0.8076], ["O", 0.9255, 0.3003, 0.8162], ["Hf", 0.755, 0.7496, 0.9285], ["Hf", 0.387, 0.0628, 0.8751], ["Hf", 0.0241, 0.5939, 0.7356], ["O", 0.2145, 0.9642, 0.7947], ["O", 0.5286, 0.0263, 0.9603], ["O", 0.6813, 0.1067, 0.7237], ["Ca", 0.2391, 0.9744, 0.7423], ["O", 0.2431, 0.6656, 0.9036], ["Hf", 0.0994, 0.3763, 0.7825], ["O", 0.3257, 0.656, 0.9604], ["O", 0.7516, 0.1233, 0.8503], ["O", 0.4714, 0.5713, 0.8171], ["Hf", 0.9118, 0.3031, 0.8757], ["Hf", 0.7715, 0.5144, 0.8753], ["O", 0.502, 0.2839, 0.7172], ["Hf", 0.2379, 0.7805, 0.8012], ["Hf", 0.4031, 0.3781, 0.7426], ["Hf", 0.0431, 0.0367, 0.8742], ["O", 0.2774, 0.456, 0.7622], ["O", 0.3868, 0.4814, 0.7093], ["Hf", 0.6743, 0.1615, 0.9329], ["O", 0.9455, 0.8934, 0.9099], ["Ca", 0.3704, 0.6837, 0.7433], ["O", 0.4753, 0.438, 0.9604], ["O", 0.2492, 0.1209, 0.8564], ["Hf", 0.6733, 0.2116, 0.8195], ["Hf", 0.5107, 0.6469, 0.6774], ["O", 0.8396, 0.9501, 0.8611], ["Hf", 0.2131, 0.5097, 0.9307], ["Hf", 0.5927, 0.4903, 0.8053], ["Hf", 0.3682, 0.3095, 0.9291], ["Hf", 0.6647, 0.9404, 0.8773], ["Hf", 0.7296, 0.023, 0.7562], ["O", 0.2038, 0.7544, 0.7569], ["O", 0.539, 0.8088, 0.8479], ["O", 0.8429, 0.6672, 0.9607], ["O", 0.6719, 0.662, 0.7022], ["O", 0.2262, 0.1797, 0.7474], ["O", 0.1789, 0.8371, 0.6535], ["O", 0.1557, 0.3282, 0.9594], ["O", 0.2497, 0.8367, 0.8467], ["O", 0.3386, 0.4578, 0.9091], ["O", 0.7886, 0.3688, 0.8516], ["Ca", 0.2598, 0.3013, 0.6756], ["O", 0.9579, 0.6292, 0.9053], ["O", 0.6917, 0.8165, 0.9607], ["O", 0.6533, 0.8106, 0.6536], ["O", 0.8136, 0.9466, 0.7238], ["O", 0.4237, 0.302, 0.7937], ["O", 0.0268, 0.9931, 0.8274], ["O", 0.8968, 0.4193, 0.7097], ["O", 0.1475, 0.15, 0.913], ["O", 0.4692, 0.4821, 0.6525], ["O", 0.3351, 0.1603, 0.6557], ["O", 0.0334, 0.3503, 0.913], ["Hf", 0.949, 0.8225, 0.8014], ["O", 0.0695, 0.9509, 0.7093], ["Hf", 0.573, 0.7729, 0.8057], ["Hf", 0.1199, 0.698, 0.8763], ["O", 0.9434, 0.1658, 0.7643], ["O", 0.969, 0.447, 0.7672], ["O", 0.3594, 0.9792, 0.7038], ["O", 0.0139, 0.5099, 0.9593], ["O", 0.294, 0.1403, 0.9585], ["Hf", 0.9782, 0.3461, 0.6763], ["Ca", 0.7118, 0.3043, 0.7446], ["Ca", 0.775, 0.5136, 0.6821], ["O", 0.1764, 0.6524, 0.7052], ["O", 0.8352, 0.1803, 0.6553], ["O", 0.6252, 0.7713, 0.9013], ["O", 0.5928, 0.53, 0.7598], ["O", 0.0241, 0.2029, 0.8645], ["O", 0.9316, 0.6519, 0.8492], ["Hf", 0.9472, 0.5034, 0.8182], ["O", 0.4235, 0.8091, 0.7921], ["O", 0.5326, 0.0167, 0.8986], ["Hf", 0.0322, 0.8765, 0.6693], ["O", 0.7537, 0.9675, 0.8023], ["Hf", 0.4792, 0.1584, 0.6802], ["Hf", 0.1291, 0.9691, 0.9372], ["Hf", 0.9857, 0.173, 0.9363], ["O", 0.866, 0.7049, 0.6545], ["O", 0.7831, 0.3476, 0.9064], ["O", 0.1406, 0.3715, 0.6511], ["O", 0.6146, 0.7977, 0.7597]]}, "structure_after_r2scan": {"lattice_angstrom": [[9.567, 5.524, 0.0], [-9.567, 5.524, 0.0], [0.0, 0.0, 45.752]], "sites_fractional": [["Ga", 0.9949, 0.5006, 0.6135], ["Ga", 0.17, 0.8332, 0.6116], ["Ga", 0.0018, 0.0075, 0.6113], ["Ga", 0.1625, 0.3417, 0.6119], ["Ga", 0.3348, 0.6657, 0.6126], ["Ga", 0.3333, 0.167, 0.6138], ["Ga", 0.497, 0.4972, 0.6124], ["Ga", 0.6652, 0.831, 0.6135], ["Ga", 0.5014, 1.0, 0.6145], ["Ga", 0.6641, 0.3312, 0.6154], ["Ga", 0.8346, 0.6704, 0.6134], ["Ga", 0.8327, 0.169, 0.614], ["N", 0.1658, 0.6648, 0.5994], ["N", 0.3355, 0.0019, 0.5995], ["N", 0.1706, 0.1749, 0.5994], ["N", 0.3332, 0.5014, 0.598], ["N", 0.5007, 0.8355, 0.5991], ["N", 0.4995, 0.3314, 0.5995], ["N", 0.6665, 0.6655, 0.5993], ["N", 0.8312, 0.0012, 0.5996], ["N", 0.6656, 0.1668, 0.6001], ["N", 0.8275, 0.5003, 0.5998], ["N", 0.003, 0.8371, 0.5991], ["N", 0.994, 0.3342, 0.5981], ["Ga", 0.1664, 0.6657, 0.5566], ["Ga", 0.3345, 0.0008, 0.5567], ["Ga", 0.1682, 0.1686, 0.5566], ["Ga", 0.3335, 0.5003, 0.5561], ["Ga", 0.5003, 0.8341, 0.5568], ["Ga", 0.5005, 0.3331, 0.557], ["Ga", 0.6668, 0.6665, 0.5568], ["Ga", 0.8324, 0.0004, 0.5568], ["Ga", 0.6665, 0.1669, 0.5573], ["Ga", 0.8319, 0.4996, 0.5572], ["Ga", 0.0001, 0.8334, 0.5564], ["Ga", 0.9988, 0.3333, 0.5562], ["N", 0.0, 0.5, 0.5425], ["N", 0.1667, 0.8333, 0.5425], ["N", 0.0, 0.0, 0.5425], ["N", 0.1667, 0.3333, 0.5425], ["N", 0.3333, 0.6667, 0.5425], ["N", 0.3333, 0.1667, 0.5425], ["N", 0.5, 0.5, 0.5425], ["N", 0.6667, 0.8333, 0.5425], ["N", 0.5, 0.0, 0.5425], ["N", 0.6667, 0.3333, 0.5425], ["N", 0.8333, 0.6667, 0.5425], ["N", 0.8333, 0.1667, 0.5425], ["Ga", 0.0, 0.5, 0.4997], ["Ga", 0.1667, 0.8333, 0.4997], ["Ga", 0.0, 0.0, 0.4997], ["Ga", 0.1667, 0.3333, 0.4997], ["Ga", 0.3333, 0.6667, 0.4997], ["Ga", 0.3333, 0.1667, 0.4997], ["Ga", 0.5, 0.5, 0.4997], ["Ga", 0.6667, 0.8333, 0.4997], ["Ga", 0.5, 0.0, 0.4997], ["Ga", 0.6667, 0.3333, 0.4997], ["Ga", 0.8333, 0.6667, 0.4997], ["Ga", 0.8333, 0.1667, 0.4997], ["N", 0.1667, 0.6667, 0.4857], ["N", 0.3333, 1.0, 0.4857], ["N", 0.1667, 0.1667, 0.4857], ["N", 0.3333, 0.5, 0.4857], ["N", 0.5, 0.8333, 0.4857], ["N", 0.5, 0.3333, 0.4857], ["N", 0.6667, 0.6667, 0.4857], ["N", 0.8333, 1.0, 0.4857], ["N", 0.6667, 0.1667, 0.4857], ["N", 0.8333, 0.5, 0.4857], ["N", 0.0, 0.8333, 0.4857], ["N", 1.0, 0.3333, 0.4857], ["Ga", 0.1667, 0.6667, 0.443], ["Ga", 0.3333, 1.0, 0.443], ["Ga", 0.1667, 0.1667, 0.443], ["Ga", 0.3333, 0.5, 0.443], ["Ga", 0.5, 0.8333, 0.443], ["Ga", 0.5, 0.3333, 0.443], ["Ga", 0.6667, 0.6667, 0.443], ["Ga", 0.8333, 1.0, 0.443], ["Ga", 0.6667, 0.1667, 0.443], ["Ga", 0.8333, 0.5, 0.443], ["Ga", 0.0, 0.8333, 0.443], ["Ga", 1.0, 0.3333, 0.443], ["N", 0.0, 0.5, 0.429], ["N", 0.1667, 0.8333, 0.429], ["N", 0.0, 0.0, 0.429], ["N", 0.1667, 0.3333, 0.429], ["N", 0.3333, 0.6667, 0.429], ["N", 0.3333, 0.1667, 0.429], ["N", 0.5, 0.5, 0.429], ["N", 0.6667, 0.8333, 0.429], ["N", 0.5, 0.0, 0.429], ["N", 0.6667, 0.3333, 0.429], ["N", 0.8333, 0.6667, 0.429], ["N", 0.8333, 0.1667, 0.429], ["Ga", 0.0, 0.5, 0.3862], ["Ga", 0.1667, 0.8333, 0.3862], ["Ga", 0.0, 0.0, 0.3862], ["Ga", 0.1667, 0.3333, 0.3862], ["Ga", 0.3333, 0.6667, 0.3862], ["Ga", 0.3333, 0.1667, 0.3862], ["Ga", 0.5, 0.5, 0.3862], ["Ga", 0.6667, 0.8333, 0.3862], ["Ga", 0.5, 0.0, 0.3862], ["Ga", 0.6667, 0.3333, 0.3862], ["Ga", 0.8333, 0.6667, 0.3862], ["Ga", 0.8333, 0.1667, 0.3862], ["N", 0.1667, 0.6667, 0.3722], ["N", 0.3333, 1.0, 0.3722], ["N", 0.1667, 0.1667, 0.3722], ["N", 0.3333, 0.5, 0.3722], ["N", 0.5, 0.8333, 0.3722], ["N", 0.5, 0.3333, 0.3722], ["N", 0.6667, 0.6667, 0.3722], ["N", 0.8333, 1.0, 0.3722], ["N", 0.6667, 0.1667, 0.3722], ["N", 0.8333, 0.5, 0.3722], ["N", 0.0, 0.8333, 0.3722], ["N", 1.0, 0.3333, 0.3722], ["H", 0.3333, 1.0, 0.3499], ["H", 0.1667, 0.1667, 0.3499], ["H", 0.3333, 0.5, 0.3499], ["H", 0.5, 0.8333, 0.3499], ["H", 0.6667, 0.6667, 0.3499], ["H", 0.6667, 0.1667, 0.3499], ["H", 0.8333, 0.5, 0.3499], ["H", 0.0, 0.8333, 0.3499], ["H", 1.0, 0.3333, 0.3499], ["Ga", 0.0051, 0.5014, 0.9995], ["Ga", 0.1672, 0.8322, 0.0008], ["Ga", 0.9978, 0.0019, 0.0021], ["Ga", 0.1687, 0.3335, 0.0004], ["Ga", 0.3352, 0.6658, 0.0], ["Ga", 0.3307, 0.1626, 0.9991], ["Ga", 0.4986, 0.4929, 0.9985], ["Ga", 0.6674, 0.83, 0.9992], ["Ga", 0.5044, 0.0028, 0.0003], ["Ga", 0.6675, 0.3308, 0.0], ["Ga", 0.8335, 0.6683, 0.0011], ["Ga", 0.8325, 0.167, 0.0022], ["N", 0.1685, 0.667, 0.0143], ["N", 0.3353, 0.9997, 0.0138], ["N", 0.1681, 0.1676, 0.0144], ["N", 0.3353, 0.4989, 0.0137], ["N", 0.5021, 0.8338, 0.0132], ["N", 0.4993, 0.3268, 0.0135], ["N", 0.6633, 0.6608, 0.0138], ["N", 0.8306, 0.9988, 0.0148], ["N", 0.6679, 0.1675, 0.0151], ["N", 0.8356, 0.5, 0.0134], ["N", 0.0007, 0.8351, 0.0143], ["N", 0.0023, 0.3343, 0.0141], ["Ga", 0.1669, 0.6666, 0.0568], ["Ga", 0.334, 0.0006, 0.0565], ["Ga", 0.1675, 0.1673, 0.0569], ["Ga", 0.334, 0.5, 0.0564], ["Ga", 0.5005, 0.8335, 0.0563], ["Ga", 0.4998, 0.3324, 0.0563], ["Ga", 0.6656, 0.6655, 0.0564], ["Ga", 0.8324, 0.9994, 0.0571], ["Ga", 0.6665, 0.1669, 0.0573], ["Ga", 0.8337, 0.4998, 0.0564], ["Ga", 0.0001, 0.8334, 0.057], ["Ga", 0.0007, 0.334, 0.0568], ["N", 0.0, 0.5, 0.0708], ["N", 0.1667, 0.8333, 0.0708], ["N", 0.0, 0.0, 0.0708], ["N", 0.1667, 0.3333, 0.0708], ["N", 0.3333, 0.6667, 0.0708], ["N", 0.3333, 0.1667, 0.0708], ["N", 0.5, 0.5, 0.0708], ["N", 0.6667, 0.8333, 0.0708], ["N", 0.5, 0.0, 0.0708], ["N", 0.6667, 0.3333, 0.0708], ["N", 0.8333, 0.6667, 0.0708], ["N", 0.8333, 0.1667, 0.0708], ["Ga", 0.0, 0.5, 0.1135], ["Ga", 0.1667, 0.8333, 0.1135], ["Ga", 0.0, 0.0, 0.1135], ["Ga", 0.1667, 0.3333, 0.1135], ["Ga", 0.3333, 0.6667, 0.1135], ["Ga", 0.3333, 0.1667, 0.1135], ["Ga", 0.5, 0.5, 0.1135], ["Ga", 0.6667, 0.8333, 0.1135], ["Ga", 0.5, 0.0, 0.1135], ["Ga", 0.6667, 0.3333, 0.1135], ["Ga", 0.8333, 0.6667, 0.1135], ["Ga", 0.8333, 0.1667, 0.1135], ["N", 0.1667, 0.6667, 0.1275], ["N", 0.3333, 1.0, 0.1275], ["N", 0.1667, 0.1667, 0.1275], ["N", 0.3333, 0.5, 0.1275], ["N", 0.5, 0.8333, 0.1275], ["N", 0.5, 0.3333, 0.1275], ["N", 0.6667, 0.6667, 0.1275], ["N", 0.8333, 1.0, 0.1275], ["N", 0.6667, 0.1667, 0.1275], ["N", 0.8333, 0.5, 0.1275], ["N", 0.0, 0.8333, 0.1275], ["N", 1.0, 0.3333, 0.1275], ["Ga", 0.1667, 0.6667, 0.1703], ["Ga", 0.3333, 1.0, 0.1703], ["Ga", 0.1667, 0.1667, 0.1703], ["Ga", 0.3333, 0.5, 0.1703], ["Ga", 0.5, 0.8333, 0.1703], ["Ga", 0.5, 0.3333, 0.1703], ["Ga", 0.6667, 0.6667, 0.1703], ["Ga", 0.8333, 1.0, 0.1703], ["Ga", 0.6667, 0.1667, 0.1703], ["Ga", 0.8333, 0.5, 0.1703], ["Ga", 0.0, 0.8333, 0.1703], ["Ga", 1.0, 0.3333, 0.1703], ["N", 0.0, 0.5, 0.1843], ["N", 0.1667, 0.8333, 0.1843], ["N", 0.0, 0.0, 0.1843], ["N", 0.1667, 0.3333, 0.1843], ["N", 0.3333, 0.6667, 0.1843], ["N", 0.3333, 0.1667, 0.1843], ["N", 0.5, 0.5, 0.1843], ["N", 0.6667, 0.8333, 0.1843], ["N", 0.5, 0.0, 0.1843], ["N", 0.6667, 0.3333, 0.1843], ["N", 0.8333, 0.6667, 0.1843], ["N", 0.8333, 0.1667, 0.1843], ["Ga", 0.0, 0.5, 0.2271], ["Ga", 0.1667, 0.8333, 0.2271], ["Ga", 0.0, 0.0, 0.2271], ["Ga", 0.1667, 0.3333, 0.2271], ["Ga", 0.3333, 0.6667, 0.2271], ["Ga", 0.3333, 0.1667, 0.2271], ["Ga", 0.5, 0.5, 0.2271], ["Ga", 0.6667, 0.8333, 0.2271], ["Ga", 0.5, 0.0, 0.2271], ["Ga", 0.6667, 0.3333, 0.2271], ["Ga", 0.8333, 0.6667, 0.2271], ["Ga", 0.8333, 0.1667, 0.2271], ["N", 0.1667, 0.6667, 0.2411], ["N", 0.3333, 1.0, 0.2411], ["N", 0.1667, 0.1667, 0.2411], ["N", 0.3333, 0.5, 0.2411], ["N", 0.5, 0.8333, 0.2411], ["N", 0.5, 0.3333, 0.2411], ["N", 0.6667, 0.6667, 0.2411], ["N", 0.8333, 1.0, 0.2411], ["N", 0.6667, 0.1667, 0.2411], ["N", 0.8333, 0.5, 0.2411], ["N", 0.0, 0.8333, 0.2411], ["N", 1.0, 0.3333, 0.2411], ["H", 0.3333, 1.0, 0.2633], ["H", 0.1667, 0.1667, 0.2633], ["H", 0.3333, 0.5, 0.2633], ["H", 0.5, 0.8333, 0.2633], ["H", 0.6667, 0.6667, 0.2633], ["H", 0.6667, 0.1667, 0.2633], ["H", 0.8333, 0.5, 0.2633], ["H", 0.0, 0.8333, 0.2633], ["H", 1.0, 0.3333, 0.2633], ["O", 0.0229, 0.0186, 0.6511], ["O", 0.4774, 0.7898, 0.7016], ["O", 0.4487, 0.229, 0.9031], ["O", 0.8781, 0.6428, 0.7309], ["O", 0.6926, 0.3276, 0.9593], ["O", 0.616, 0.4972, 0.8506], ["Ca", 0.6948, 0.99, 0.6836], ["O", 0.8319, 0.1719, 0.9614], ["O", 0.742, 0.7034, 0.8019], ["O", 0.9976, 0.019, 0.9615], ["Ca", 0.357, 0.8506, 0.9341], ["O", 0.6963, 0.5545, 0.9124], ["Hf", 0.9167, 0.1084, 0.8238], ["O", 0.8079, 0.1079, 0.9081], ["O", 0.9471, 0.8897, 0.7636], ["Hf", 0.7525, 0.7328, 0.7404], ["Hf", 0.3232, 0.8054, 0.6798], ["O", 0.4963, 0.9981, 0.6558], ["Ca", 0.4746, 0.5877, 0.8681], ["Hf", 0.251, 0.1425, 0.8122], ["Hf", 0.8506, 0.5099, 0.9393], ["O", 0.6575, 0.1327, 0.7809], ["O", 0.13, 0.2336, 0.8071], ["O", 0.483, 0.1318, 0.8372], ["O", 0.2152, 0.9229, 0.901], ["O", 0.9641, 0.4869, 0.6527], ["O", 0.3552, 0.6771, 0.6525], ["O", 0.0525, 0.2339, 0.7031], ["O", 0.73, 0.4036, 0.8003], ["Hf", 0.0246, 0.0885, 0.7308], ["O", 0.046, 0.4999, 0.8604], ["O", 0.1713, 0.8469, 0.9606], ["O", 0.6404, 0.3099, 0.656], ["O", 0.0082, 0.6817, 0.7947], ["O", 0.1535, 0.5608, 0.8069], ["O", 0.9239, 0.2979, 0.8158], ["Hf", 0.7511, 0.7486, 0.9286], ["Hf", 0.3874, 0.0692, 0.876], ["Hf", 0.023, 0.5909, 0.7351], ["O", 0.2153, 0.9629, 0.794], ["O", 0.5274, 0.026, 0.96], ["O", 0.6823, 0.1068, 0.7237], ["Ca", 0.2352, 0.9694, 0.7419], ["O", 0.2433, 0.6662, 0.903], ["Hf", 0.0996, 0.3746, 0.7826], ["O", 0.3245, 0.6578, 0.9601], ["O", 0.75, 0.1222, 0.85], ["O", 0.4708, 0.5707, 0.8161], ["Hf", 0.9115, 0.303, 0.8754], ["Hf", 0.7701, 0.5141, 0.8747], ["O", 0.5057, 0.2874, 0.7159], ["Hf", 0.2363, 0.7769, 0.8005], ["Hf", 0.4045, 0.3766, 0.7422], ["Hf", 0.0412, 0.0353, 0.8743], ["O", 0.2739, 0.452, 0.7611], ["O", 0.3902, 0.4821, 0.7091], ["Hf", 0.6753, 0.1617, 0.933], ["O", 0.9421, 0.891, 0.91], ["Ca", 0.3717, 0.682, 0.7433], ["O", 0.4775, 0.4443, 0.9599], ["O", 0.2469, 0.1197, 0.8566], ["Hf", 0.6694, 0.2086, 0.8198], ["Hf", 0.5133, 0.6483, 0.6775], ["O", 0.8383, 0.9491, 0.8605], ["Hf", 0.2109, 0.5115, 0.9305], ["Hf", 0.5907, 0.4881, 0.8048], ["Hf", 0.3647, 0.3127, 0.9297], ["Hf", 0.6641, 0.9405, 0.8773], ["Hf", 0.7302, 0.0221, 0.756], ["O", 0.2035, 0.7511, 0.7562], ["O", 0.5407, 0.8112, 0.8474], ["O", 0.8415, 0.6678, 0.9604], ["O", 0.6761, 0.6661, 0.702], ["O", 0.2289, 0.1781, 0.7449], ["O", 0.1784, 0.8365, 0.653], ["O", 0.158, 0.3294, 0.959], ["O", 0.2422, 0.8294, 0.8455], ["O", 0.3356, 0.4586, 0.9088], ["O", 0.7873, 0.3682, 0.8511], ["Ca", 0.2643, 0.3022, 0.6762], ["O", 0.956, 0.6261, 0.9046], ["O", 0.6874, 0.818, 0.9603], ["O", 0.6545, 0.8113, 0.6532], ["O", 0.8137, 0.9458, 0.7237], ["O", 0.4206, 0.3005, 0.7931], ["O", 0.0276, 0.9917, 0.8276], ["O", 0.8972, 0.4167, 0.7092], ["O", 0.1445, 0.1495, 0.913], ["O", 0.4733, 0.4853, 0.6521], ["O", 0.3382, 0.162, 0.6552], ["O", 0.0329, 0.3508, 0.9126], ["Hf", 0.9479, 0.8191, 0.8019], ["O", 0.0645, 0.9457, 0.7093], ["Hf", 0.5738, 0.7729, 0.8055], ["Hf", 0.118, 0.6962, 0.8759], ["O", 0.9444, 0.1659, 0.7634], ["O", 0.9673, 0.4427, 0.7666], ["O", 0.3569, 0.9782, 0.7032], ["O", 0.0125, 0.5095, 0.9587], ["O", 0.2925, 0.1412, 0.9584], ["Hf", 0.9793, 0.3438, 0.676], ["Ca", 0.7159, 0.305, 0.7454], ["Ca", 0.7703, 0.5085, 0.6828], ["O", 0.173, 0.6513, 0.704], ["O", 0.8366, 0.1787, 0.6548], ["O", 0.6245, 0.7704, 0.9006], ["O", 0.5943, 0.5274, 0.7592], ["O", 0.023, 0.202, 0.8641], ["O", 0.9285, 0.6516, 0.8482], ["Hf", 0.9443, 0.5004, 0.8172], ["O", 0.422, 0.8046, 0.7913], ["O", 0.5328, 0.0197, 0.8984], ["Hf", 0.0283, 0.8684, 0.6697], ["O", 0.7556, 0.9661, 0.8017], ["Hf", 0.4803, 0.1576, 0.6799], ["Hf", 0.1268, 0.9688, 0.9373], ["Hf", 0.9851, 0.1742, 0.9362], ["O", 0.8645, 0.6978, 0.6539], ["O", 0.7816, 0.3459, 0.9061], ["O", 0.1426, 0.3681, 0.651], ["O", 0.6144, 0.7961, 0.7593]]}, "definitions": "The barrier for holes is the channel's valence edge less the insulator's, and that for electrons is the insulator's conduction edge less the channel's. By our own rule, the glass's valence edge passes over one filled level for every 20 anions, which in oxides usually puts it 0.2 to 0.7 eV under the highest, and with nitrogen can put it further. Its conduction edge passes over up to as many empty levels that are spread over fewer than ten atoms.", "notes_on_the_results": {"known_limit": "Against 12 measured cases on GaN and SiC, ten of this method's conduction edges were within about 0.8 eV, as often high as low. MgO's was about 3 eV too low, and that of an oxide of Al and Ti 1.5 eV too high. So a change in the barrier for electrons between insulators was no better than predicting none. "}, "run_times": ["r²SCAN and HSE06 on the channel's crystal (4 atoms): 11 s on 16 vCPUs (Intel Xeon).", "melt, quench and vibrations of the glass with PET-MAD, 6 runs (98 atoms): 2,226 to 2,984 s each on 4 vCPUs (AMD EPYC).", "r²SCAN relaxation of the glass in the DFT code, 6 runs (98 atoms): 132 to 1,008 s each on 16 vCPUs (AMD EPYC, Intel Xeon).", "levels of the glass in the DFT code, once with HSE06 and twice with dielectric-dependent PBE0, 6 runs (98 atoms): 414 to 530 s each on 16 vCPUs (AMD EPYC).", "melt and quench of the insulator on the channel with PET-MAD, 10 runs (289 atoms): 1,021 to 2,024 s each on 16 vCPUs (AMD EPYC, Intel Xeon).", "r²SCAN relaxation of the stack in the DFT code, 10 runs (379 atoms): 470 to 674 s each on 16 vCPUs (AMD EPYC, Intel Xeon)."]}